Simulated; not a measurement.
{"formula": "YIrGa4Al", "space_group": "P4/mmm", "property": "plasma frequency and Fermi velocity", "method": {"name": "r²SCAN", "program": "The DFT code and BoltzTraP2 26.3.1", "known_error": "In our tests on 28 metals, its plasma frequencies missed the measured ones by 13% in the median and were mostly too high, most of all in the magnets Fe and FeSn, at 1.7 and 2.6 times the measured."}, "notes": ["BoltzTraP2 interpolated the bands from 390 irreducible k-points. The sums over the Fermi surface are at 300 K, without spin–orbit coupling. The plasma frequency is Drude's, unscreened. All electrons are taken to have one mean free path λ, which isn't calculated. Correlations that make electrons heavier are left out."], "values": {"plasma_frequency_eV": 5.05, "rms_fermi_velocity_1e5_m_per_s": 8.24, "resistivity_times_mean_free_path_1e-16_ohm_m2": 16.7, "lowest_plasma_frequency_eV": 4.28, "highest_plasma_frequency_eV": 5.4, "resistivity_times_mean_free_path_along_best_axis_1e-16_ohm_m2": 14.7, "resistivity_times_mean_free_path_along_worst_axis_1e-16_ohm_m2": 23.4}, "structure": {"cell": {"a": 4.323, "c": 6.777}, "sites": [["Y", "1a", 0, 0, 0], ["Ir", "1b", 0, 0, 0.5], ["Ga", "4i", 0, 0.5, 0.3026], ["Al", "1c", 0.5, 0.5, 0]], "relaxed_in": "r²SCAN", "starting_structure": "a calculated one from the Open Quantum Materials Database"}, "ground_state": {"method": "r²SCAN", "program": "dft", "energy_above_hull_meV_per_atom": 92, "magnetic_order": "none"}, "notes_on_the_results": {"notes": ["The plasma frequency is 5.40 eV in the ab plane and 4.28 along c, with a root mean square of 5.05. On their own k-mesh, these sums have 0.26 states per eV and atom at the Fermi level.", "The resistivity times λ is 14.7 × 10⁻¹⁶ Ω m² in the ab plane and 23.4 along c, with a harmonic mean of 16.7."]}, "run_times": {"this_property": ["r²SCAN single point with band energies, 2 runs (7 atoms, 384 k-points): 10 s (bands at 72 k-points) and 13 s (bands at 165 k-points) on 4 vCPUs (AMD EPYC).", "r²SCAN single point with band energies, 3 runs (7 atoms, 384 k-points): from 8 s (bands at 390 k-points) to 9 s (bands at 320 k-points) on 16 vCPUs (AMD EPYC), summing to 25 s.", "BoltzTraP2, band interpolation and Boltzmann transport, 3 runs (7 atoms, 3 bands): from 9 s (165 irreducible k-points) to 11 s (390 irreducible k-points) on 4 vCPUs (AMD EPYC), summing to 30 s.", "Together these used 10 vCPU-minutes."]}}